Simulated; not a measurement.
{"formula": "ZrV3Rh6", "space_group": "P2_1/m", "property": "magnetic ground state among collinear orders", "method": {"name": "r²SCAN", "program": "dft", "known_error": "On metals of V to Ni other than oxides and halides in our tests, it told rightly whether a magnet has a net moment or is an antiferromagnet in 82 of 96, made strong magnets' net moments 14% too large on average, and gave moments to 13 of 22 that have no magnetic order. Its competing phases and elements may have used any of our builds. Put on one zero, their energies agreed within 0.13 meV per atom in nine of ten, but about one magnetic run in fifty ended in another state."}, "notes": ["The moments are spins alone, and a site's is that within a sphere whose radius is about 0.4 of its atom's shortest bond.", "A label such as V1 counts that element's sites, in the structure's order.", "The polarisation is averaged over about 0.1 eV.", "Moments that are too large can reverse the polarisation's sign, as they do in iron.", "In our tests r²SCAN made most magnetic metals' net moments too large, a few by over half. A weak moment can be several times too large, and even a large one may not be real."], "caution": "Some of these results are doubtful; see the notes after them.", "structure": {"cell": {"a": 8.322, "b": 3.921, "c": 8.789, "beta": 93.6}, "sites": [["Zr", "2e", 0.0667, 0.25, 0.3802], ["V", "2e", 0.2487, 0.25, 0.0259], ["V", "2e", 0.439, 0.25, 0.6097], ["V", "2e", 0.6626, 0.25, 0.1836], ["Rh", "2e", 0.1619, 0.25, 0.7138], ["Rh", "2e", 0.3859, 0.25, 0.308], ["Rh", "2e", 0.5327, 0.25, 0.899], ["Rh", "2e", 0.7282, 0.25, 0.4887], ["Rh", "2e", 0.8363, 0.25, 0.8006], ["Rh", "2e", 0.9382, 0.25, 0.0896]], "relaxed_in": "r²SCAN", "starting_structure": "a calculated one from the Alexandria database"}, "values": {"magnetic_order": "ferromagnetic", "kind_of_order_is_decided_in_this_method": false, "net_moment_μB_per_formula_unit": 2.27, "magnetisation_T": 0.18, "site_moments_μB": {"V1": 0.48, "V2": 0.73, "V3": 1.02, "Rh2": -0.05, "Rh3": -0.06, "Rh5": -0.06, "Rh6": -0.08}, "spin_polarisation_at_fermi_level_percent": 32, "list_of_orders": [{"order": "parallel spins", "energy_meV_per_magnetic_atom": 0}, {"order": "spins opposed in none of the V2–V2 pairs at 2.97 Å, none of the V1–V3 pairs at 3.63 Å and all of the V1–V1 pairs at 4.58 Å", "energy_meV_per_magnetic_atom": 0.5}, {"order": "spins opposed in none of the V2–V2 pairs at 2.97 Å, all of the V1–V3 pairs at 3.63 Å and all of the V1–V1 pairs at 4.58 Å", "energy_meV_per_magnetic_atom": 0.9}]}, "ground_state": {"method": "r²SCAN", "program": "dft", "energy_above_hull_meV_per_atom": 44}, "notes_on_the_results": {"notes": ["By their coarse meshes of k-points, the list's energies can be several meV off.", "The magnetic order is undecided, since the lowest states are too close to rank with confidence. One of them has opposed spins and no net moment, and the values are for another.", "This is the lowest state found from 42 collinear starts. The list's distances and energies, per magnetic atom, are from rougher runs with fewer k-points, on the structure relaxed from parallel spins. With the two compared states relaxed and with the full k-points, the best other state (spins opposed in none of the V2–V2 pairs at 2.97 Å, all of V1–V3 at 3.63 Å and all of V1–V1 at 4.58 Å) lies within 0.1 meV per magnetic atom of it. The list leaves out further states, from +2.1 up. The atoms that count as magnetic here are 2/3 of the V."]}}